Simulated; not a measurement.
{"formula": "La2RhGe3", "space_group": "P6/mmm", "property": "optical response and colour of a metal", "method": {"name": "r²SCAN", "program": "dft", "known_error": "In our tests on 21 metals, its reflectance near 633 nm missed the measured one by 4 percentage points in the median, but by 19 to 28 in copper, TiN and AuAl₂, and in an earlier test by 38 in VN."}, "notes": ["The spectrum is that of independent particles, without local fields or spin–orbit coupling. The free electrons' damping isn't calculated, but taken as 0.1 eV. The transitions between bands are smeared by 0.1 eV, and their lifetimes, which would smooth peaks and dips, are left out.", "A reflectance is a flat surface's at normal incidence, and the colour is that of its mirror reflection in daylight. They and ε are means over polarisations. The film is free-standing and has that mean ε, and the sunlight is AM1.5G. The sphere is far smaller than the wavelength, and a value for a range is a mean over photon energy. The dip is the lowest clear local minimum from 390 to 750 nm, and its place is only rough.", "r²SCAN misplaces the f levels of La, so the transitions from or to them are unreliable.", "The lowest plasmon is taken as the first energy at which ε₁ rises through zero with an ε₂ under 2, or under 5 if that zero is sharp. The strongest peak of energy loss can lie far higher. Over 8 eV ε₁ often grazes zero, so the plasmon can be many eV wide, and another zero could have counted. Its energy hasn't been tested against measurement."], "caution": "The crystal's structure or ground state is in some doubt; see the notes after the results.", "structure": {"cell": {"a": 8.558, "c": 4.329}, "sites": [["La", "1a", 0, 0, 0], ["La", "3f", 0.5, 0, 0], ["Rh", "2d", "1/3", "2/3", 0.5], ["Ge", "6m", 0.1686, 0.3372, 0.5]], "relaxed_in": "r²SCAN", "starting_structure": "a calculated one, made by putting other elements into a structure from the Materials Project or the Crystallography Open Database and relaxing it with the learned potential PET-OMat"}, "values": {"unscreened_plasma_energy_of_free_electrons_eV": 2.74, "least_unscreened_plasma_energy_over_polarisations_eV": 2.5, "polarisation_of_plasmon_and_onset": "along c", "lowest_plasmon_eV": 13.36, "interband_onset_eV": null, "reflectance_percent": {"450 nm": 42, "550 nm": 51, "633 nm": 48, "650 nm": 49}, "permittivity_at_633_nm": {"ε1": 4.7, "ε2": 19}, "dip_in_reflectance": {"wavelength_nm": 420, "reflectance_percent": 41}, "interband_ε2": {"0.5 eV": 39, "0.75 eV": 27, "1 eV": 17, "1.25 eV": 15, "1.5 eV": 22, "2 eV": 19, "3 eV": 13, "5 eV": 9.9}, "colour_CIELAB": {"L*": 76, "a*": -2, "b*": 7, "C*": 8}, "sunlight_absorbed_by_an_opaque_piece_percent": 50, "daylight_through_a_10_nm_film_percent": 26, "width_of_hyperbolic_range_eV": 0.0, "absorption_of_a_small_sphere_in_water_um2_per_um3": {"400 to 700 nm": 15, "700 to 1350 nm": 5.4}, "mean_interband_ε2_from_800_to_2500_nm": 21}, "ground_state": {"method": "r²SCAN", "program": "dft", "energy_above_hull_meV_per_atom": 0, "magnetic_order": "none"}, "notes_on_the_results": {"notes": ["The free electrons' plasma energy is 2.74 eV (2.5 across c and 3.2 along c). The plasmon is given for light polarised along c, where the crystal conducts best. That polarisation's ε₁ first rises through zero at 0.87 eV, but with an ε₂ of 11 that is too damped to count as a plasmon. The lowest zero that is sharp, or has little loss, is the plasmon at 13.36 eV.", "Up to 8 eV, the mean ε₂ of the transitions between bands has local peaks of 25 at 1.6 eV and 12 at 4.3 eV. For light polarised along c, the ε₂ of the transitions between bands is already over 1 at 0.3 eV, the lowest energy that is looked at, so no onset is given. A clear window, in which it stays under 1 just above the plasmon, is looked for only where the plasmon lies under 5 eV.", "At 633 nm, by axis, ε is 4.1 + 24i across c and 6.0 + 11i along c. Depending on the polarisation, it reflects 54% across c and 37% along c, a contrast of 17 points.", "Between 0.5 and 5 eV, a small sphere of it in water absorbs with its most prominent peak at 3.80 eV, where its cross-section for each volume is 36 μm² per μm³ and ε is 1.5 + 7.7i for the polarisation that absorbs most. By 5 eV that cross-section has risen further, to 52. The sphere's plasmon needs ε₁ near −3.5 and a small ε₂.", "From 4.26 eV to 5.50 eV, ε₁ is negative for one polarisation and positive for another, and that is the widest of several such stretches. But to count as hyperbolic it has to be larger in size than ε₂ in both, and no such range is 0.05 eV wide. Within that stretch it comes nearest at 4.89 eV, where ε is −2.5 + 10i across c and 2.8 + 11i along c.", "The remaining notes are on the crystal's structure and ground state.", "Learned potentials relaxed some other structures of this formula and put them higher, and DFT didn't calculate them, so one may still be lower."]}, "run_times": {"this_property": ["r²SCAN single point with independent-particle optics (12 atoms, 250 k-points, 218 bands, k·p interpolation between the k-points): 2.6 min on 4 vCPUs (Intel Xeon)."]}}